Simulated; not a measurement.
{"material": "amorphous Tm₀.₈Ta₀.₂O₁.₇ on monolayer MoS₂", "family": "amorphous insulators on monolayer channels", "design": {"channel": "MoS2", "host": "Tm", "guest": "Ta", "share": 0.2, "nitrogen": 0}, "what": "band alignment of amorphous Tm₀.₈Ta₀.₂O₁.₇ and monolayer MoS₂, as the mean of 16 stacks", "method": "A stack is periodic, with one perfect trigonal prismatic sheet of 12 formula units between the two faces of a film of the insulator. The film was melted and quenched alone by the learned potential PET-MAD, with every mass set to 25 u, and four hydrogens on each face, which extra anions balance (two H₂O in an oxide). Restraints kept it within 21 Å, the anions apart, and each hydrogen on an anion near its face. That potential, with D3's dispersion, laid the sheet on the film and set the stack's height. Then r²SCAN+rVV10 relaxed its atoms for up to about eight steps at Γ, and r²SCAN at one other k-point lined up the sheet and the film's middle by the potentials at their atoms. The insulator's edges are medians over 6 cells of the glass alone, which PET-MAD quenched and r²SCAN relaxed. They are from PBE0 with 1/ε∞ of exact exchange, in one snapshot of PET-MAD's zero-point and 300 K vibrations. The sheet is cut from the 2H crystal, as r²SCAN+rVV10 relaxes that. Its edges are the free sheet's in HSE06, each moved as spin–orbit coupling moves r²SCAN's. The code is our DFT code, but for the crystal, the spin–orbit shifts and the glass's ε∞, which are VASP's. The optical permittivity is from r²SCAN in VASP.", "check_against_measurements": {"summary": "This method failed its check, against 20 barriers for holes by photoemission on MoS₂ and WS₂ of one or more layers. A change of insulator was 1.31 eV off (root mean square), where 0.5 was allowed and predicting no change gives 1.28. The values were 1.0 eV off, and the worst, one each of TiO₂ and ZnO, 2.5 eV. Three changes of channel on silica were 0.95 eV off, against 0.57. Six conduction edges by internal photoemission were from 0.4 eV too low to 1.4 eV too high. These figures are from before hydrogen was tethered to the anions in the melt. The channel's gap, which the barrier for electrons subtracts, is unchecked, as are the density, the permittivity and the bonds.", "properties": {}}, "known_limit": "Where our DFT code holds a lanthanide's 4f shell in the core, it uses pslibrary's PAW files with an added f projector. That projector was set by agreement with VASP, so a repeat in VASP isn't wholly independent.", "caveats": ["The barriers rest on the dipoles of the film's faces, which the potential and the assumed amount of hydrogen set, and the standard errors leave that out. The potential feels no long-range field, and nothing keeps a film unpolarised. So a stack's barriers are for the film's middle, between faces whose own can differ by 2 eV. An insulator that is grown on a sheet may meet it quite differently, and its screening of the sheet's gap isn't included.", "A stack has a gap if r²SCAN gives it over 0.3 eV at its one k-point. The others are averaged in, and the mean is unsound if they are the majority.", "The learned potential treated Tm as Lu. DFT has Tm with its 4f shell in the core, so the edges leave out any 4f levels.", "By our own rule, a cell is partly crystallised if its cations' strongest Bragg peak is over half a perfect crystal's. Glassy ones have 0.15 to 0.4 of it, and some lie between.", "The hybrid's gaps of these glasses can miss those of real films by about 2 eV either way. Silica's is 9.9 eV against a measured 8.9 (Afanas'ev and Stesmans, 2000).", "The quick quench leaves defects in some films, such as molecules of water, or silicon with under four anions."], "percent_of_stacks_with_a_gap": 100.0, "channel_gap_ev": 2.088, "values": {"electron_barrier_ev": 3.018, "hole_barrier_ev": 0.741, "insulator_gap_ev": 5.847, "density_g_cm3": 9.085, "optical_permittivity": 3.958}, "standard_errors_of_sampling": {"electron_barrier_ev": 0.093, "hole_barrier_ev": 0.074, "insulator_gap_ev": 0.084, "density_g_cm3": 0.074, "optical_permittivity": 0.047}, "standard_deviation_between_stacks_ev": 0.271, "with_the_glass_edges_from": {"r2scan": {"electron_barrier_ev": 2.35, "hole_barrier_ev": -0.227}, "hse06": {"electron_barrier_ev": 2.745, "hole_barrier_ev": 0.444}, "dielectric_dependent_pbe0_at_rest": {"electron_barrier_ev": 3.122, "hole_barrier_ev": 0.872}}, "partly_crystallised_but_counted_with_the_rest": {"stacks": "3 of 16", "cells_of_the_glass": "0 of 6"}, "estimate_for_four_sheets": {"how": "No such stack was calculated. Four free sheets' edges are placed by the potentials at their outermost sheet's atoms, in the monolayer's line-up. They are from a 6×6 k-mesh, which can widen the gap by about 0.1 eV.", "electron_barrier_ev": 3.026, "hole_barrier_ev": 1.281, "channel_gap_ev": 1.541}, "definitions": "The barrier for holes is the channel's valence edge less the insulator's, and that for electrons is the insulator's conduction edge less the channel's. By our own rule, the glass's valence edge passes over one filled level for every 20 anions, which in oxides usually puts it 0.2 to 0.7 eV under the highest, and with nitrogen can put it further. Its conduction edge passes over up to as many empty levels that are spread over fewer than ten atoms.", "run_times": ["r²SCAN and HSE06 on the channel in our DFT code, 2 runs (3 to 12 atoms): 8 to 30 s each on 16 vCPUs (AMD EPYC, Intel Xeon).", "melt, quench and vibrations of the glass with PET-MAD, 6 runs (97 atoms): 732 to 1,465 s each on 4 vCPUs (AMD EPYC, Intel Xeon).", "r²SCAN relaxation of the glass in our DFT code, 6 runs (97 atoms): 130 to 481 s each on 16 vCPUs (AMD EPYC, Intel Xeon).", "levels of the glass in our DFT code, once with HSE06 and twice with dielectric-dependent PBE0, 6 runs (97 atoms): 181 to 296 s each on 16 vCPUs (AMD EPYC).", "melt and quench of the film with PET-MAD, 16 runs (120 atoms): 711 to 1,988 s each on 4 vCPUs (AMD EPYC, Intel Xeon).", "relaxation of the sheet on the film with PET-MAD and D3, 16 runs (156 atoms): 234 to 1,237 s each on 4 vCPUs (AMD EPYC, Intel Xeon).", "r²SCAN+rVV10 relaxation of the stack in our DFT code, 16 runs (156 atoms): 74 to 177 s each on 16 vCPUs (AMD EPYC, Intel Xeon)."]}